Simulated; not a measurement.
{"formula": "Hf3O3N2", "space_group": "Cm", "property": "point defect", "of": {"defect": "interstitial H"}, "method": {"name": "HSE06 supercell at one k-point, with the atoms held where r²SCAN left them after a search in PBEsol, and corrected for its size", "program": "VASP 6.6.1, with our DFT code for the band gap and the permittivities, and pydefect 0.10.1 for the correction", "known_error": "Hydrogen's levels were 0.09 eV from measured ones on average in eight semiconductors, though in wide gaps it came out deep where a shallow state is also seen."}, "notes": ["Charges from +1 to −3 were calculated, in a supercell of 80 atoms whose images lie 10.6 Å apart. There, at one mean-value k-point, away from Γ, VASP relaxed 18 defect structures with PBEsol, and then, with r²SCAN, the best at each charge that the defect held. A relaxation stops, often at its first step in the second functional, once it is predicted to gain under 4 meV more in the first or 8 meV in the second, and that gain is counted. One that runs out of steps may have up to 50 meV left. The size correction (after Kumagai and Oba) uses a static permittivity of 13 to 22 by axis.", "The study in r²SCAN has these doubts. A charge more negative than −1 would be unusual for this defect, and isn't counted. Its last electrons may be trapped on the host's atoms beside it. Whether a charge more negative than −1 is stable isn't known, since that turns on an energy that this method can't give. The hybrid ran only on its structures, so a level beside a charge of −2 isn't settled here either.", "Only its likeliest places were calculated, so a lower one may have been missed. Only the nearest neighbours are listed, so longer bonds may be left out.", "The remaining notes are on the crystal's structure and ground state.", "The gap in r²SCAN is typically 20 to 30% too narrow, by our tests."], "caution": "Some of these results are doubtful; see the notes after them.", "values": {"host_band_gap_eV": 4.55, "stable_charges": [1, -1], "further_charges_may_be_stable": true, "transition_levels": [{"charges": "+1/-1", "above_valence_band_eV": 2.85, "below_conduction_band_eV": 1.7}]}, "structure": {"cell": {"a": 10.568, "b": 3.988, "c": 10.609, "beta": 90.64}, "sites": [["Hf", "2a", 0, 0, 0], ["Hf", "2a", 0.0063, 0, 0.3844], ["Hf", "2a", 0.055, 0, 0.6908], ["Hf", "2a", 0.6798, 0, 0.1912], ["Hf", "2a", 0.7188, 0, 0.4992], ["Hf", "2a", 0.7263, 0, 0.8844], ["O", "2a", 0.1095, 0, 0.1823], ["O", "2a", 0.5532, 0, 0.0202], ["O", "2a", 0.6149, 0, 0.6883], ["O", "2a", 0.8179, 0, 0.3276], ["O", "2a", 0.9054, 0, 0.8198], ["O", "2a", 0.9073, 0, 0.5551], ["N", "2a", 0.1588, 0, 0.8652], ["N", "2a", 0.1623, 0, 0.5205], ["N", "2a", 0.5637, 0, 0.3606], ["N", "2a", 0.8168, 0, 0.0552]], "relaxed_in": "r²SCAN", "starting_structure": "a calculated one from the Alexandria database"}, "ground_state": {"method": "r²SCAN", "program": "our DFT code", "energy_above_hull_meV_per_atom": 58, "magnetic_order": "none"}, "notes_on_the_results": {"notes": ["VASP then ran HSE06 on six of the defect's structures and on the perfect cell, with the atoms held. Those are the states that were stable in r²SCAN or might become so, and the hybrid hasn't tested any other charge. The valence-band top is the perfect cell's highest level, moved by r²SCAN's step from its k-point to the true top, and the gap of 4.5 eV is HSE06's by our DFT code. These values leave out spin–orbit coupling, which narrows the ground state's gap by 0.02 eV.", "As the Fermi level rises through the gap, the defect's charge seems to go from +1 to −1, then −2, then −3. (+1/−1) lies 2.85 eV above the valence-band top and 1.70 eV below the conduction-band bottom. It takes more than one electron at once (negative U), and there the charge 0 lies 1.49 eV higher. (−1/−2) isn't settled, and came out 4.33 eV above the valence-band top and 0.22 eV below the conduction-band bottom. (−2/−3) isn't settled, and came out 4.39 eV above the valence-band top and 0.16 eV below the conduction-band bottom.", "Counting from the valence-band top, the study from r²SCAN's energies, in the same gap, has (+1/−1) at 2.72 eV; (−1/−2) at 4.25 eV; (−2/−3) at 4.31 eV. Not all of that study's levels are settled.", "At a charge of +1, it has 1 N at 1.04 Å. At a charge of −1, it has 2 Hf at 2.03 Å and 1 O at 2.25 Å. At a charge of −2, with one unpaired electron and 66% of the atoms' spin on three Hf, it has 2 Hf at 1.93 Å and 1 O at 2.35 Å. At a charge of −3, it has 2 Hf at 1.85 Å, and one O atom has moved 0.8 Å away from it.", "That near the conduction-band bottom, and at so high a charge, (−1/−2) and (−2/−3) may not lie in the gap at all, given the error of the correction for the cell's size.", "HSE06 often makes so wide a gap too narrow, by a few tenths of an eV or, in the widest, by over 2 eV, so levels may lie further from one edge or both than is given, and one just inside the true gap may be missed.", "The remaining notes are on the crystal's structure and ground state.", "The crystal lies 58 meV per atom above another structure of this formula, one from our own calculations in space group Cmc2_1."]}, "run_times": {"this_property": ["Our DFT code, r²SCAN single point (16 atoms, 48 k-points): 26 s on 4 vCPUs (Intel Xeon).", "Our DFT code, HSE06 single point with band energies (16 atoms, 24 k-points, bands at 5 k-points): 3.0 min on 16 vCPUs (Intel Xeon).", "Our DFT code, r²SCAN single point with band energies (16 atoms, 96 k-points, bands at 4 k-points): 47 s on 4 vCPUs (Intel Xeon).", "Our DFT code, r²SCAN DFPT Γ-point phonons, permittivity and Born charges with their ground state (16 atoms, 48 k-points, further k-points of its own for the field's response): 94 s on 16 vCPUs (Intel Xeon).", "pydefect, finite-size charge corrections, 31 runs: 1 to 4 s each on 4 vCPUs, summing to 78 s.", "Its runs, timed or not, include those on the perfect crystal, and the semilocal search for the defect's structures."]}}